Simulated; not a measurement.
{"formula": "Nb2AuIn", "space_group": "I4/mmm", "property": "Bader charges", "method": {"name": "r²SCAN, with Bader's analysis of the density", "program": "our DFT code", "known_error": "In our tests on over 100 crystals, our DFT code's and VASP's mean charges of an element differed by 0.01 e in the median, and by about 0.3 e at most, in perchlorates, where our DFT code's match a calculation with all the electrons."}, "notes": ["A Bader charge is not an oxidation state: in a salt it's usually smaller, and in an alloy it also counts how the atoms share the space.", "Our own script averages the atoms' charges, and gives any maximum of the density on a bond between two like atoms of a non-metal or metalloid to those atoms.", "Electrons between the atoms, as in an electride, count as an atom's unless the density has a maximum there.", "The values leave out spin–orbit coupling."], "values": {"mean_charges_e": {"Nb": 0.69, "Au": -1.38, "In": 0.01}, "mean_basin_volumes_Å3": {"Nb": 16.2, "Au": 22.5, "In": 17.9}}, "structure": {"cell": {"a": 4.014, "c": 9.048}, "sites": [["Nb", "4d", 0, 0.5, 0.25], ["Au", "2a", 0, 0, 0], ["In", "2b", 0, 0, 0.5]], "relaxed_in": "r²SCAN", "starting_structure": "a calculated one from the Alexandria database"}, "ground_state": {"method": "r²SCAN", "program": "our DFT code", "energy_above_hull_meV_per_atom": 17, "magnetic_order": "none"}, "run_times": {"this_property": ["Our DFT code, r²SCAN single point with Bader charges (4 atoms, 3,200 k-points): 22 s on 4 vCPUs (AMD EPYC)."]}}